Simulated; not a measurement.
{"formula": "NdCrS3", "space_group": "Pnma", "property": "pair of antisites", "of": {"defect": "Cr and Nd on each other's sites", "charge": 0}, "method": {"name": "r²SCAN supercell, relaxed in a fixed cell", "program": "our DFT code", "known_error": "It wasn't checked against measurement; in our tests larger cells changed it by up to 0.52 eV, and may change it by more where the two atoms aren't neighbours or leave their sites."}, "notes": ["Two nearby atoms of unlike elements, from among Cr and Nd, were exchanged in an antiferromagnetic supercell of 80 atoms that repeats every 10.8 Å, and all atoms were relaxed in the fixed cell.", "Only the neutral defect was calculated, though in a crystal with a gap a charged one may cost less.", "The remaining notes are on the crystal's structure and ground state.", "The measured crystal that matches it was made under high pressure, and may be only metastable at normal pressure.", "Nd is calculated as trivalent, with its 4f electrons held in the core, so their moment and levels are left out. Its PAW file is pslibrary's, regenerated with an added f projector that was set by agreement with VASP.", "r²SCAN can choose the wrong magnetic order, or give one to a crystal that really has none."], "caution": "The crystal's structure or ground state is in some doubt; see the notes after the results.", "values": {"energy_to_exchange_two_nearby_atoms_eV": 4.01}, "structure": {"cell": {"a": 7.729, "b": 3.777, "c": 13.154}, "sites": [["Nd", "4c", 0.0907, 0.25, 0.171], ["Cr", "4c", 0.3452, 0.25, 0.9484], ["S", "4c", 0.1955, 0.25, 0.7899], ["S", "4c", 0.3374, 0.25, 0.5047], ["S", "4c", 0.4831, 0.25, 0.1097]], "relaxed_in": "r²SCAN", "starting_structure": "a measured one from the Crystallography Open Database"}, "ground_state": {"method": "r²SCAN", "program": "our DFT code", "energy_above_hull_meV_per_atom": 0, "magnetic_order_without_4f_moments": "antiferromagnetic"}, "notes_on_the_results": {"notes": ["The pair is Cr–Nd (3.53 Å), whose exchange takes 4.01 eV.", "The mean distance to the atoms that were nearest to each site goes from 2.43 to 2.71 Å with Nd on Cr's site (6 S, which end at 2.65 to 2.81 Å) and from 2.99 to 3.04 Å with Cr on Nd's site (9 S, which end at 2.23 to 3.86 Å). Those atoms are each site's nearest before the swap, and needn't be so afterwards. The distances that shorten by 0.4 Å or more, to under 3.6 Å, are 1 Cr–S from 3.00 to 2.23 Å, 4 Cr–S from 2.96 to 2.54 Å, 1 Nd–S from 3.97 to 3.56 Å and 2 Cr–Cr from 4.14 to 3.50 Å. One Cr atom moves by 0.9 Å.", "The exchanged atoms' moments: Cr +2.8 μB, against +2.7 on its own site. Each is counted in a sphere whose size follows the atom's shortest bond, so part of a change can come from that. The crystal's gap in r²SCAN is 0.61 eV, and the swap leaves 1.0 empty states in it, about 0.2 eV above the valence band.", "A learned potential (PET-OMat) gave DFT its first guess, and found no other low minimum by pushing the atoms around this pair, leaving aside any in which it goes back.", "The remaining notes are on the crystal's structure and ground state.", "Against the structure on which the magnetic orders were first compared, the lowest one's relaxation strains the crystal by up to 1.1% and shifts atoms by up to 0.05 Å.", "Without a U, the gap in r²SCAN of a compound with moments on an open d shell can be several times too narrow."]}, "run_times": {"this_property": ["The learned potential PET-OMat, relaxations of a supercell with an antisite pair (80 atoms, 1 defect position): 39 s on 16 vCPUs (AMD EPYC).", "Our DFT code, r²SCAN relaxation in a fixed cell, 2 runs (80 atoms, 8 k-points, spin-polarised): 82 s (5 steps) and 2.0 min (7 steps) on 16 vCPUs (AMD EPYC).", "Our DFT code, r²SCAN single point, 4 runs (spin-polarised): from 24 s (20 atoms, 128 k-points) to 3.0 min (80 atoms, 32 k-points) on 16 vCPUs (AMD EPYC), summing to 5.6 min.", "Our DFT code, r²SCAN single point (20 atoms, 32 k-points, spin-polarised): 37 s on 4 vCPUs (AMD EPYC).", "Together these used 2.6 vCPU-hours.", "Its runs, timed or not, include those on the perfect crystal."]}}